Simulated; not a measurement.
{"formula": "Li2AgNpCl8", "space_group": "P-1", "property": "Bader charges", "method": {"name": "r²SCAN+U (U = 1 eV on Np), with Bader's analysis of the density", "program": "our DFT code", "known_error": "In our tests on over 100 crystals, our DFT code's and VASP's mean charges of an element differed by 0.01 e in the median, and by about 0.3 e at most, in perchlorates, where our DFT code's match a calculation with all the electrons."}, "notes": ["Sites are numbered by element in the order of the structure's list, and are given only where an element's atoms differ by 0.05 e or more.", "A Bader charge is not an oxidation state: in a salt it's usually smaller, and in an alloy it also counts how the atoms share the space.", "Our own script averages the atoms' charges, and gives any maximum of the density on a bond between two like atoms of a non-metal or metalloid to those atoms.", "The values leave out spin–orbit coupling.", "The remaining notes are on the crystal's structure and ground state.", "The ground state's moments on neptunium are the spins alone, without the orbital moments that spin–orbit coupling brings. The real moments on neptunium, and their order, may be quite different, or they may vanish.", "r²SCAN+U can choose the wrong magnetic order, or give one to a crystal that really has none."], "caution": "The crystal's structure or ground state is in some doubt; see the notes after the results.", "values": {"mean_charges_e": {"Li": 0.91, "Ag": 0.86, "Np": 2.37, "Cl": -0.63}, "charges_of_unlike_sites_e": {"Cl1": -0.53, "Cl2": -0.68, "Cl3": -0.65, "Cl4": -0.66}, "mean_basin_volumes_Å3": {"Li": 3.8, "Ag": 18.3, "Np": 18.4, "Cl": 33.9}}, "structure": {"cell": {"a": 6.484, "b": 6.96, "c": 8.065, "alpha": 70.09, "beta": 85.29, "gamma": 69.66}, "sites": [["Li", "2i", 0.4155, 0.3673, 0.1819], ["Ag", "1a", 0, 0, 0], ["Np", "1b", 0, 0, 0.5], ["Cl", "2i", 0.0836, 0.2058, 0.6966], ["Cl", "2i", 0.0886, 0.273, 0.2111], ["Cl", "2i", 0.3776, 0.7435, 0.0484], ["Cl", "2i", 0.4079, 0.7545, 0.5383]], "relaxed_in": "r²SCAN+U (U = 1 eV on Np)", "starting_structure": "a calculated one from the Alexandria database"}, "ground_state": {"method": "r²SCAN+U", "program": "our DFT code", "energy_above_hull_meV_per_atom": 21, "magnetic_order": "ferrimagnetic", "kind_of_order_is_decided_in_this_method": false}, "notes_on_the_results": {"notes": ["The remaining notes are on the crystal's structure and ground state.", "The magnetic order is undecided, since the lowest states are too close to rank with confidence.", "The crystal has moments on Ag, which has no U, and in our tests on such compounds the gap in r²SCAN+U was typically a third of HSE06's."]}, "run_times": {"this_property": ["Our DFT code, r²SCAN+U single point with Bader charges (12 atoms, 144 k-points, spin-polarised): 82 s on 16 vCPUs (Intel Xeon)."]}}